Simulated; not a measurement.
{"property": "how strain changes a point defect's energies", "host": "L1₂ Al3Sc", "formula": "Al3Sc", "defect": "P on a site of Sc", "symbol": "P_Sc", "method": "Plane-wave PAW DFT, in a supercell of 108 sites with 6×6×6 k-points, Methfessel–Paxton smearing of 0.2 eV and the defect's own symmetry, at 0 K and without vibrations, dispersion or spin–orbit coupling. It started on that site and was rattled and relaxed, and no other site was searched. PBEsol relaxed the atoms to 0.005 eV/Å without strain, and to 0.01 at each strain of the series. r²SCAN and RPBE each moved the atoms again, without strain. Each method has its own lattice and elastic constants, and its cutoff's middle is 390 eV in PBEsol, 450 eV in r²SCAN and 390 eV in RPBE. Each relaxed cell was searched for lower electronic states of that symmetry. A strained one starts from the unstrained structure and magnetic order, so another form may come lower under strain. Dipoles come from the stress less the perfect supercell's, averaged over the defect's own symmetry.", "known_error": "On about 4×4×4 k-points the main method (PBEsol, or RPBE in Fe, Co and Ni) missed 63 measured volumes of solutes and vacancies in elemental metals by just over 25% of their mean size on average, with every clear sign right, which narrowly fails a mark that was set beforehand. It was worst in iron and for both vacancies that were checked, whose contractions came out about twice the measured ones. No compound was checked. The series' departures from straight lines depend on the k-mesh, and are unsure.", "definitions": "Strain and stress are positive in tension. The conventional cell's a lies along x and its b in the plane of x and y, and tensors are listed as xx, yy, zz, yz, xz and xy. The elastic dipole is minus the formation energy's slope in the strain, with the atoms' chemical potentials fixed. The relaxation volume is that energy's slope in the pressure, where 1 Å³ is 6.24 meV/GPa. It's the crystal's change of volume at a fixed number of sites. An atom's listed neighbours are only its nearest, and may leave out bonds that are over about a tenth longer. Under biaxial strain the crystal is a film on the named plane with a free face, and under uniaxial stress a bar along the named direction with free sides, both by linear elasticity. Slopes are for the printed orientation under each equivalent plane or direction. The series takes at each sign the one that lowers the energy most, as if the defect could turn.", "notes": [], "host_crystal": {"space_group": "Pm-3m", "a_b_c_Å": {"PBEsol": [4.071, 4.071, 4.071], "r²SCAN": [4.086, 4.086, 4.086], "RPBE": [4.138, 4.138, 4.138]}, "volume_per_atom_Å3": {"PBEsol": 16.87, "r²SCAN": 17.06, "RPBE": 17.71}, "bulk_modulus_GPa": {"PBEsol": 92, "r²SCAN": 94, "RPBE": 83}, "elastic_constants_in_PBEsol_GPa": {"C11": 192, "C12": 42, "C44": 78}}, "structure_in_PBEsol": {"point_group_within_0.04_Å": "4mm", "in_words": "One P has 4 Al at 2.40 Å, and lies 0.99 Å from a site of Sc, which in the perfect crystal has 12 neighbours at a mean 2.88 Å.", "nearest_atoms_Å": ["P 0.00 0.00 0.00", "Al 0.00 1.05 2.16", "Al 2.16 1.05 0.00", "Al 0.00 1.05 -2.16", "Al -2.16 1.05 0.00"]}, "Bader_charges_and_volumes_in_PBEsol": "P -2.32 e and 26.1 Å³; the perfect host's Al -0.36 e and 18.4 Å³; the perfect host's Sc +1.09 e and 12.2 Å³", "elastic_dipole_eV": {"PBEsol": [3.6, -0.6, 3.6, 0.0, 0.0, 0.0], "r²SCAN": [4.0, 0.0, 4.0, 0.0, 0.0, 0.0], "RPBE": [3.5, -0.3, 3.5, 0.0, 0.0, 0.0]}, "relaxation_volume_Å3": {"PBEsol": 3.8, "r²SCAN": 4.5, "RPBE": 4.3}, "slopes_of_the_formation_energy": {"meV_per_%_of_biaxial_strain": {"(0 0 1), (1 0 0)": {"PBEsol": -15, "r²SCAN": -23, "RPBE": -17}, "(0 1 0)": {"PBEsol": -74, "r²SCAN": -79, "RPBE": -72}}, "meV_per_%_of_strain_under_uniaxial_stress": {"[1 0 0], [0 0 1]": {"PBEsol": -30, "r²SCAN": -33, "RPBE": -30}, "[0 1 0]": {"PBEsol": 18, "r²SCAN": 14, "RPBE": 16}}}, "agreement_of_the_methods": "Each of the defect's volumes and slopes has 3 methods. Of the 5 that aren't close to zero, they agree on every sign, and their range is a median 14% of the largest size.", "series_in_PBEsol": {"hydrostatic_pressure": {"volume_change_%": [-1.5, 0.0, 1.5], "pressure_GPa": [1.42, 0.0, -1.33], "defect": {"change_in_formation_energy_meV": [32, 0, -34], "mean_distance_from_P_to_its_4_nearest_Al_Å": [2.395, 2.399, 2.402]}}, "biaxial_strain_on_(0 0 1)_unless_another_is_named": {"strain_%": [-2.0, -1.0, 0.0, 1.0, 2.0], "stress_GPa": [-4.75, -2.26, 0.0, 2.05, 3.88], "volume_change_per_unit_strain": 1.56, "defect": {"plane": ["(0 0 1)", "(0 0 1)", null, "(0 1 0)", "(0 1 0)"], "change_in_formation_energy_meV": [2, 8, 0, -78, -165], "mean_distance_from_P_to_its_4_nearest_Al_Å": [2.392, 2.396, 2.399, 2.403, 2.409]}}, "uniaxial_stress_along_[1 0 0]_unless_another_is_named": {"strain_%": [-1.0, 0.0, 1.0], "stress_GPa": [-1.79, 0.0, 1.74], "volume_change_per_unit_strain": 0.64, "defect": {"direction": ["[0 1 0]", null, "[1 0 0]"], "change_in_formation_energy_meV": [-22, 0, -33], "mean_distance_from_P_to_its_4_nearest_Al_Å": [2.398, 2.399, 2.401]}}}, "run_times": ["PBEsol relaxation, in the DFT code (108 atoms): 47 s on 32 vCPUs (AMD EPYC 9755).", "PBEsol relaxation and search for lower states of the perfect supercell, in the DFT code (108 atoms): 32 s on 32 vCPUs (AMD EPYC).", "PBEsol relaxation and search for lower states, in the DFT code (108 atoms): 132 s on 32 vCPUs (AMD EPYC).", "PBEsol relaxations and searches for lower states under strain of the perfect supercell, in the DFT code, 5 runs (108 atoms): 64 to 226 s each on 32 vCPUs (AMD EPYC).", "PBEsol relaxations and searches for lower states under strain, in the DFT code, 3 runs (108 atoms): 568 to 973 s each on 32 vCPUs (AMD EPYC, AMD EPYC 9755).", "r²SCAN relaxation and search for lower states of the perfect supercell, in the DFT code (108 atoms): 53 s on 32 vCPUs (AMD EPYC).", "r²SCAN relaxation and search for lower states, in the DFT code (108 atoms): 435 s on 32 vCPUs (AMD EPYC 9755).", "RPBE relaxation and search for lower states of the perfect supercell, in the DFT code (108 atoms): 46 s on 32 vCPUs (AMD EPYC).", "RPBE relaxation and search for lower states, in the DFT code (108 atoms): 322 s on 32 vCPUs (Intel Xeon)."]}